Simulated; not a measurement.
{"formula": "Rb2IrH7", "space_group": "C2/c", "property": "refractive index and optical absorption", "method": {"name": "r²SCAN by independent particles, moved to HSE06's gap, without excitons, local fields, phonons or spin–orbit coupling", "program": "dft", "known_error": "In our tests on 54 crystals with direct gaps over 1.2 eV, it missed the refractive index measured below the gap by 3% on average, while Abbe numbers were about a quarter too high, and absorption near the edge was often only half the measured."}, "notes": ["If p, d or f levels of Ir form a band edge, spin–orbit coupling mixes them, which can brighten a weak or forbidden transition, though not one that parity forbids, and can shrink the spread between polarisations.", "If this gap lies between the filled and the empty d levels of Ir, excitations within that shell can absorb light far below it.", "The onsets share the error of HSE06's gap. In our tests on nine compounds of Pd, Pt or Ir without moments, none an oxide, fluoride or chloride, HSE06 missed the measured gap by 0.3 eV on average, either way.", "The remaining notes are on the crystal's structure and ground state.", "The gap in r²SCAN is typically 20 to 30% too narrow, by our tests.", "With spin–orbit coupling a gap in r²SCAN is usually too narrow, so it needn't be nearer the real one than the gap without."], "caution": "Some of these results are doubtful; see the notes after them.", "structure": {"cell": {"a": 13.287, "b": 5.369, "c": 10.634, "beta": 127.02}, "sites": [["Rb", "8f", 0.1575, 0.0005, 0.0531], ["Ir", "4e", 0, 0.4964, 0.25], ["H", "4e", 0, 0.7969, 0.25], ["H", "8f", 0.0604, 0.2534, 0.2239], ["H", "8f", 0.0788, 0.4002, 0.6887], ["H", "8f", 0.1259, 0.4971, 0.4386]], "relaxed_in": "r²SCAN", "starting_structure": "a guess, made by putting other elements into another crystal's structure, and relaxing or resizing it with learned potentials"}, "values": {"refractive_index_at_long_wavelengths": 1.72, "electronic_permittivity": 2.94, "refractive_index_at_589_nm": 1.75, "refractive_index_at_589_nm_by_polarisation": {"at 22° from c": 1.73, "along b": 1.74, "at 59° from a": 1.76}, "birefringence_at_long_wavelengths": 0.022, "birefringence_at_589_nm": 0.028, "abbe_number": 33, "onset_of_direct_absorption_at_1_per_μm_eV": 5.51, "onset_above_band_gap_eV": 0.27, "onset_of_direct_absorption_at_10_per_μm_eV": 6.04, "direct_absorption_at_589_nm_per_μm": 0, "efficiency_of_an_ideal_solar_cell_0.5_μm_thick_by_direct_absorption_percent": 0.0}, "ground_state": {"method": "r²SCAN", "program": "dft", "energy_above_hull_meV_per_atom": 8, "magnetic_order": "none"}, "notes_on_the_results": {"notes": ["Every transition is moved up by 0.96 eV, which makes the least direct gap 5.31 eV, as in HSE06. The band gap in HSE06 is 5.25 eV, and without phonons nothing is absorbed between the two.", "The transition across r²SCAN's least direct gap, at Γ, is weak: its Kane energy 2|p|²/m is 0.01 eV, as a mean over polarisations. That is summed over the 2 transitions within about 0.03 eV of the lowest. The first transition at that point whose mean Kane energy is 1 eV or more lies 0.77 eV higher.", "Some polarisation reaches 1 per μm at 5.47 eV, and at 5.61 eV all of them do, a spread of 0.14 eV. The first polarisation lies along b and the last at 9° from c, 90° apart.", "Up to 12 eV, the mean ε₂, smoothed by 0.1 eV, has peaks of 3.9 at 6.3 eV, 5.3 at 7.6 eV and 2.7 at 10.0 eV.", "Spin–orbit coupling, which is left out, narrows the least direct gap by 0.19 eV, and may move the onsets by as much.", "The remaining notes are on the crystal's structure and ground state.", "The crystal lies 8 meV per atom above another structure of this formula, one from our own calculations in space group P2_1."]}, "run_times": {"this_property": ["HSE06 single point with band energies (20 atoms, 24 k-points, bands at 5 k-points): 32 s on 16 vCPUs (Intel Xeon).", "r²SCAN single point with independent-particle optics (20 atoms, 72 k-points, 36-point k-mesh for the optics, 116 bands, k·p interpolation between the k-points): 55 s on 4 vCPUs (Intel Xeon).", "r²SCAN single point with independent-particle optics (20 atoms, 72 k-points, 1 k-point for the optics, 46 empty bands): 21 s on 4 vCPUs (Intel Xeon).", "Together these used 14 vCPU-minutes."]}}